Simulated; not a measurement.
{"formula": "HfPd12Al3", "space_group": "P4/mmm", "property": "relaxed structure and formation energy", "method": {"name": "r²SCAN", "program": "dft", "known_error": "On alloys and other crystals with few anions or none in our tests, it missed measured formation enthalpies by 0.05 eV per atom and volumes by 1.5% on average. Its competing phases and elements may have used any of our builds. Put on one zero, their energies agreed within 0.13 meV per atom in nine of ten, but about one magnetic run in fifty ended in another state."}, "notes": ["A learned potential took the relaxation's first steps, and DFT finished it. No distortion of lower symmetry was looked for, except any that an order of spins or orbitals brings, so the crystal may be unstable against one.", "The values with spin–orbit coupling rest on a further run, with no atom moved. All the others leave it out.", "The hull is built from a list of measured and predicted phases of these elements, in the same method. Most of those were relaxed by a learned potential and then loosely by DFT, which in a few left the potential's cell as it was.", "In our tests the cohesive energies of 22 transition metals missed by 0.4 eV per atom on average, and a compound carries its elements' errors in proportion.", "The states at the Fermi level are averaged over about 0.1 eV.", "A label such as Pd1 counts that element's sites, in the structure's order.", "The formation energy is relative to hcp Hf, fcc Pd (ferromagnetic in r²SCAN, unlike the real metal; the moments lower that metal by about 10 meV per Pd atom) and fcc Al.", "Our list of phases has no other structure of this formula, so none was compared."], "values": {"formation_energy_eV_per_atom": -0.683, "energy_above_hull_meV_per_atom": 32, "cohesive_energy_eV_per_atom": 4.83, "band_gap_eV": 0.0, "states_at_fermi_level_per_eV_per_atom": 0.62, "unenhanced_sommerfeld_coefficient_mJ_per_K2_per_mol_of_atoms": 1.46, "density_g_per_cm3": 10.74, "volume_Å3_per_atom": 14.85, "magnetic_order": "none", "formation_energy_with_spin_orbit_eV_per_atom": -0.681, "band_gap_with_spin_orbit_eV": 0.0, "states_at_fermi_level_with_spin_orbit_per_eV_per_atom": 0.61, "dimensions_of_bonding": 3, "is_polar": false, "nearest_neighbours_Å": {"Pd–Al": 2.7, "Pd–Pd": 2.73, "Hf–Pd": 2.77}, "neighbours": {"Hf": "12 Pd (4 at 2.77 and 8 at 2.80 Å) [cuboctahedron]", "Pd1": "4 Hf at 2.77 Å and 8 Pd at 2.80 Å [cuboctahedron]", "Pd2 and Pd3": "8 Pd at 2.73 to 2.74 Å and 4 Al at 2.77 Å [cuboctahedron]", "Pd4": "8 Pd (2 at 2.73, 4 at 2.77 and 2 at 2.80 Å), 2 Al at 2.78 Å and 2 Hf at 2.80 Å [cuboctahedron]", "Pd5": "4 Al (2 at 2.70 and 2 at 2.73 Å) and 8 Pd (2 at 2.73, 2 at 2.74 and 4 at 2.77 Å) [cuboctahedron]", "Al1 and Al2": "12 Pd at 2.70 to 2.78 Å [cuboctahedron]"}, "shortest_distances_of_other_pairs_Å": {"Al–Al": 3.76, "Hf–Hf": 3.92, "Hf–Al": 3.97}, "lowest_mixture_of_other_formulas": [{"formula": "Pd13Al5", "space_group": "C2/m", "share_of_atoms": 0.562, "formation_energy_eV_per_atom": -0.714, "structure_is_by_analogy": true}, {"formula": "HfPd6Al", "space_group": "P4/mmm", "share_of_atoms": 0.25, "formation_energy_eV_per_atom": -0.772, "structure_is_by_analogy": true}, {"formula": "HfPd5", "space_group": "Cmmm", "share_of_atoms": 0.188, "formation_energy_eV_per_atom": -0.64, "structure_is_from": "the Materials Project"}], "energy_above_that_mixture_meV_per_atom": 32}, "structure": {"cell": {"a": 3.92, "c": 15.458}, "sites": [["Hf", "1a", 0, 0, 0], ["Pd", "1c", 0.5, 0.5, 0], ["Pd", "1d", 0.5, 0.5, 0.5], ["Pd", "2h", 0.5, 0.5, 0.253], ["Pd", "4i", 0, 0.5, 0.1297], ["Pd", "4i", 0, 0.5, 0.3768], ["Al", "1b", 0, 0, 0.5], ["Al", "2g", 0, 0, 0.257]], "relaxed_in": "r²SCAN", "before_relaxation": {"source": "a calculated one from the Alexandria database", "space_group": "P4/mmm", "cell": {"a": 3.948, "c": 15.645}, "sites": [["Hf", "1a", 0, 0, 0], ["Pd", "1c", 0.5, 0.5, 0], ["Pd", "1d", 0.5, 0.5, 0.5], ["Pd", "2h", 0.5, 0.5, 0.2529], ["Pd", "4i", 0, 0.5, 0.1293], ["Pd", "4i", 0, 0.5, 0.3767], ["Al", "1b", 0, 0, 0.5], ["Al", "2g", 0, 0, 0.256]]}}, "notes_on_the_results": {"notes": ["No lower state came from starting with parallel or opposed spins."]}, "run_times": {"relaxation_and_ground_state": ["The learned potential PET-MAD, first guess at the structure, which DFT may not use (16 atoms): 9 s on 4 vCPUs (AMD EPYC).", "r²SCAN single point, 2 runs (16 atoms): 12 s (32 k-points, spin-polarised) and 15 s (243 k-points, light settings) on 4 vCPUs (Intel Xeon).", "r²SCAN single point, 10 runs (16 atoms): from 6 s to 29 s (both of those: 243 k-points, spin-polarised, light settings) on 16 vCPUs, summing to 2.2 min.", "r²SCAN relaxation (16 atoms, 196 k-points, 6 steps): 12 s on 16 vCPUs (Intel Xeon).", "r²SCAN single point with band energies (16 atoms, 196 k-points, bands at 111 k-points): 27 s on 16 vCPUs (Intel Xeon).", "r²SCAN single point with density of states (16 atoms, 98 k-points, 784-point k-mesh for the density of states): 16 s on 16 vCPUs (Intel Xeon).", "r²SCAN+SOC single point with density of states (16 atoms, 98 k-points, 784-point k-mesh for the density of states): 21 s on 16 vCPUs (AMD EPYC).", "Together these used 59 vCPU-minutes."]}}